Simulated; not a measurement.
{"formula": "La5GaTe4", "space_group": "I4/m", "property": "orbital make-up of the electronic states", "method": {"name": "r²SCAN+rVV10, with Löwdin's projections of the states", "program": "our DFT code", "known_error": "In our tests on 61 crystals, our DFT code and VASP agreed within 0.05 eV on a centre and 1 point on a share nine times in ten, but another choice of orbitals often changes a share by 10 to 60% of itself, and typically moves a centre by 0.1 eV, or by 0.3 for an early metal's d and 0.7 for a metal's p."}, "notes": ["Our DFT code projects the states on free atoms' orbitals, made orthogonal by Löwdin's method, and our own script averages over energy, so counts and shares are approximate.", "A shell's centre is the mean energy of the middle 80% of its filled states, over all its element's atoms, and its marks are the means around their 10% and 90% points. Its count includes its share of the bonds, so a formally empty shell has one too.", "Energies are from the Fermi level, and states are counted down to −12 eV, or −17 for La 5d, Ga 4s, Ga 4p, Te 5s and Te 5p. A shell may have gaps between its marks, so its centre is a mean and needn't be a level. Weight in a distant band can pull a mark far out, and the centre too.", "Densities of states are of both spins, and are converged to about 5%, except beside narrow peaks and in dips. Those at the Fermi level are averaged over about 0.1 eV, so beside a steep edge they take in its tail.", "The rest of the states lies in shells that aren't named, such as most elements' outer s, or in no orbital, as between the atoms. Most metals' empty p shells aren't projected on, so their neighbours' counts and shares take in part of that weight.", "The d shell of La is wide enough to take in part of the neighbours' states, so its weight in the filled states and at the Fermi level can be too high.", "The f shell of La is empty in the free atom, so its count is mixed in from other states, and its weight in the filled states and at the Fermi level depends much on the projection.", "These states are calculated without spin–orbit coupling, which would split Te 5p."], "values": {"filled_shells": {"La 5d": {"electrons_per_atom": 2.1, "centre_eV": -2.66, "lower_mark_eV": null, "upper_mark_eV": -0.4}, "La 4f": {"electrons_per_atom": 0.2, "centre_eV": -2.06, "lower_mark_eV": -4.2, "upper_mark_eV": -0.2}, "Ga 4s": {"electrons_per_atom": 1.2, "centre_eV": -5.56, "lower_mark_eV": -5.8, "upper_mark_eV": -4.3}, "Ga 4p": {"electrons_per_atom": 2.3, "centre_eV": -0.88, "lower_mark_eV": -1.9, "upper_mark_eV": -0.4}, "Te 5s": {"electrons_per_atom": 1.6, "centre_eV": -12.06, "lower_mark_eV": -12.3, "upper_mark_eV": -11.8}, "Te 5p": {"electrons_per_atom": 4.4, "centre_eV": -3.8, "lower_mark_eV": -4.6, "upper_mark_eV": -3.1}}, "states_at_the_fermi_level_per_eV_per_atom": 0.44, "mean_states_per_eV_per_atom_in_ranges_from_the_fermi_level": {"−1.5 to 0 eV": 0.53, "−0.3 to 0 eV": 0.38, "0 to 0.3 eV": 0.57, "0 to 1.5 eV": 1.51}, "shares_at_the_fermi_level_percent": {"La 5d": 68, "La 4f": 13, "Ga 4p": 8, "Te 5p": 5, "the rest": 5}, "states_at_the_fermi_level_per_eV_per_atom_of_its_element": {"La 5d": 0.6, "La 4f": 0.11, "Ga 4s": 0.004, "Ga 4p": 0.35, "Te 5s": 0.003, "Te 5p": 0.059}}, "structure": {"cell": {"a": 10.19, "c": 6.437}, "sites": [["La", "2a", 0, 0, 0], ["La", "8h", 0.2146, 0.4033, 0], ["Ga", "2b", 0, 0, 0.5], ["Te", "8h", 0.095, 0.6968, 0]], "relaxed_in": "r²SCAN+rVV10", "starting_structure": "a calculated one from the Alexandria database"}, "ground_state": {"method": "r²SCAN+rVV10", "program": "our DFT code", "energy_above_hull_meV_per_atom": 5, "magnetic_order": "none"}, "notes_on_the_results": {"notes": ["Part of La 5d lies far down, among the s bands, which pull its lower mark down to −7.5 eV, so that isn't given as a value.", "Within 1.5 eV of the Fermi level the density of states, per eV and atom and averaged over about 0.1 eV, is highest (8.32) at the upper end of that range. Unaveraged, it is under 0.002, as in a gap or a very light band, from about −2.63 to −1.33 eV."]}, "run_times": {"this_property": ["Our DFT code, r²SCAN+rVV10 single point with density of states (10 atoms, 7×7×7 k-mesh, 12×12×12 k-mesh for the density of states): 64 s on 16 vCPUs (AMD EPYC)."]}}